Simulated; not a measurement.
{"formula": "Na3SbS4", "space_group": "P-42_1c", "property": "the optical frequencies, with the atoms that move in each", "method": {"name": "lattice dynamics at Γ, starting from the crystal as relaxed in vdW-DF-cx", "program": "VASP 6.6.1", "run_in": "vdW-DF-cx", "as_run": ["VASP calculated the vibrations at Γ from displacements in vdW-DF-cx, for the relaxed crystal."], "in_general": "The harmonic frequencies at the zone centre of the primitive cell are calculated in the ground state's own method and magnetic order, for a metal or an insulator. They leave out the longitudinal shift, anharmonicity and the rest of the zone, so they can't show that a crystal is stable. Against 15 or more crystals' measurements, r²SCAN's and HSE06's highest frequency was typically 2 or 3% off, more if soft. Our DFT code gives the force constants, or VASP the forces on displaced atoms, from which our own scripts take them. The scripts impose the crystal's symmetry and the acoustic sum rule, and find the modes."}, "notes": ["VASP calculated the vibrations at Γ from displacements in vdW-DF-cx, for the relaxed crystal."], "structure": {"cell": {"a": 7.121, "c": 7.238}, "sites": [["Na", "2a", 0, 0, 0], ["Na", "4d", 0, 0.5, 0.059], ["Sb", "2b", 0, 0, 0.5], ["S", "8e", 0.1753, 0.2087, 0.314]], "relaxed_in": "vdW-DF-cx", "starting_structure": "a measured one from the Crystallography Open Database"}, "values": {"lowest_optical_vibration_at_Γ_in_cm⁻¹": 32, "highest_vibration_at_Γ_without_the_longitudinal_shift_in_cm⁻¹": 375}, "notes_on_the_results": {"notes": ["Optical vibrations at Γ in cm⁻¹, each with the element that has the largest share of its kinetic energy: 32 (×2, 61% Na), 62 (76% Na), 69 (×2, 58% Na), 76 (58% Sb), 77 (×2, 41% Sb), 80 (82% Na), 111 (×2, 71% S), 114 (61% S), 115 (×2, 61% S), 127 (78% S), 133 (×2, 74% Na), 135 (73% Na), 148 (49% Na), 149 (×2, 70% Na), 153 (56% S), 155 (×2, 49% Na), 158 (98% S), 163 (76% Na), 168 (61% S), 173 (91% S), 176 (82% S), 181 (×2, 89% Na), 187 (87% S), 189 (68% S), 196 (×2, 52% S), 204 (×2, 68% S), 342 (100% S), 345 (100% S), 362 (78% S), 363 (×2, 78% S), 374 (72% S), 375 (×2, 71% S). In a polar crystal these are the transverse frequencies.", "Each element's frequency in cm⁻¹, if one of its atoms moved in every primitive cell, all in step, with the other atoms held, as a root mean square over sites and directions: Na 138, Sb 201 and S 225. The root mean square of all the frequencies at Γ, with the three acoustic ones as zero, is 194 cm⁻¹."]}, "run_times": {"this_calculation": ["VASP, vdW-DF-cx forces in one displaced cell for Γ phonons, 13 runs (16 atoms, 48 k-points): 2.3 to 4.5 min each on 16 vCPUs, summing to 42 min."]}}